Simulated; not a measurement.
{"formula": "LuVO4", "space_group": "I4_1/amd", "property": "point defect", "of": {"defect": "Si on V's site"}, "method": {"name": "r²SCAN supercell at one k-point, searched from several starting structures in PBEsol, relaxed in VASP, given its energies by single points in our DFT code, corrected for its size, and set against HSE06's band edges", "program": "VASP 6.6.1 for the supercells' structures, with our DFT code for their energies, our DFT code for the band edges and the permittivity, and pydefect 0.10.1 for the correction", "known_error": "Twenty-four acceptors' levels were 0.26 eV from measured ones on average, and mostly too deep, and localised holes were up to 0.8 eV too deep; formation energies were 0.5 eV off for Schottky and Frenkel pairs, nearly all in halides, and a like calculation of neutral oxygen vacancies was 0.8 eV off. All those tests but the oxygen vacancies' had VASP's energies for the supercells, and not our DFT code's. The cells weren't relaxed again in our DFT code, which would usually change the energies only slightly. A capture's relaxation and emission peak are more sensitive to that."}, "notes": ["Charges from +1 to −1 were calculated, in a supercell of 72 atoms whose images lie 9.9 Å apart. There, at one mean-value k-point, away from Γ, VASP relaxed eight defect structures with PBEsol, and then, with r²SCAN, the best at each charge that the defect held. A relaxation stops, often at its first step in the second functional, once it is predicted to gain under 4 meV more in the first or 8 meV in the second, and that gain is counted. One that runs out of steps may have up to 50 meV left. The size correction (after Kumagai and Oba) uses a static permittivity of 9.4 to 16.0 by axis.", "Only the nearest neighbours are listed, so longer bonds may be left out. In such a compound of V, HSE06's gap may be too wide as well as too narrow, and the levels' depths err with it. The edges' error also passes into the formation energies of charged states, and of those with a shallow or localised carrier.", "The remaining notes are on the crystal's structure and ground state.", "In our tests on thirteen oxides of pentavalent V, the gap in r²SCAN was from 13% narrower than the measured one to 30% wider, and more often wider."], "caution": "Some of these results are doubtful; see the notes after them.", "structure": {"origin_choice": 2, "cell": {"a": 7.016, "c": 6.215}, "sites": [["Lu", "4a", 0, 0.75, 0.125], ["V", "4b", 0, 0.25, 0.375], ["O", "16h", 0, 0.0631, 0.1996]], "relaxed_in": "r²SCAN", "starting_structure": "a measured one from the Crystallography Open Database"}, "values": {"host_band_gap_eV": 4.48, "stable_charges": [0, -1], "further_charges_may_be_stable": true, "transition_levels": [{"charges": "0/-1", "above_valence_band_eV": 1.43, "below_conduction_band_eV": 3.05, "kind": "hole localised at the defect"}], "formation_energy_with_fermi_level_at_valence_band_top_eV": {"+1": null, "0": 1.55, "-1": 2.98}, "formation_energy_with_fermi_level_in_mid_gap_eV": 0.74, "growth_for_these_energies": {"favours_the_defect": "most", "chemical_potentials_from_elements_at_0_K_eV": {"Si": -6.86, "V": -6.64}, "in_equilibrium_with": ["O₂ gas at 1000 K and 1 bar", "solid Lu₂Si₂O₇ from the Materials Project"]}, "unpaired_electrons": {"0": 1, "-1": 0}, "capture_of_a_carrier": {"charge_before": 0, "captures": "electron", "zero_phonon_line_eV": 3.05, "relaxation_energy_eV": 0.98, "mean_phonon_energy_meV": 63, "huang_rhys_factor": 15.4, "classical_barrier_to_nonradiative_capture_eV": 1.1, "emission_peak_if_radiative_eV": 2.08, "emission_width_at_300_K_eV": 0.64}}, "ground_state": {"method": "r²SCAN", "program": "our DFT code", "energy_above_hull_meV_per_atom": 0, "magnetic_order": "none"}, "notes_on_the_results": {"notes": ["Aligned by the mean electrostatic potential, HSE06's valence-band top lies 0.68 eV below r²SCAN's, and its conduction-band bottom 0.51 eV above r²SCAN's, whose gap is 3.28 eV with the supercell's settings. Unless it is said below, a deep level stays put while those edges move, so its depth changes by that edge's shift.", "The formation energies and levels are from single points in our DFT code with r²SCAN, at the same k-point, on the structures that VASP relaxed: the perfect cell's and the defect's at charges of +1, 0 and −1, and also as the trapped hole distorts it. The elements' energies are our DFT code's too, as the chemical potentials are. The structures, the spins, the orbitals that decide which states count and the relaxation that follows a capture are VASP's. So are r²SCAN's own gap and band edges above, and the energy by which the perfect crystal traps a carrier, which therefore compares only roughly with the energies here.", "At the level (0/−1) the hole is localised on a single O (one with 2 Lu and 1 Si neighbours). Its energy is taken from the orbital that it empties, in the distorted cell with that orbital filled, since r²SCAN would spread it out, and moves with the valence-band top from r²SCAN to HSE06. It isn't known whether the defect can turn positive, since no starting structure put a second hole into the first one's distortion.", "At a charge of −1, it has 4 O at 1.65 Å, where V had 4 O at 1.71 Å. At a charge of 0 the defect has the localised hole. 68% of its orbital is on one O, with 19% in all on two more O nearby. The first O's bond to Si, of 1.65 Å, lengthens by 0.03 Å, and its 2 bonds to Lu, of 2.19 to 2.32 Å, lengthen by between 0.17 and 0.21 Å.", "At a charge of +1 it or the atoms near it can rearrange, but the best such structure that was found didn't come out stable: it has 4 O at 1.56 to 1.67 Å, where V had 4 O at 1.71 Å, and lies 0.4 Å off the site.", "At a charge of 0 the defect can capture an electron from the conduction-band bottom, which frees 3.05 eV. The atoms then move, by 2.8 amu^½ Å in mass-weighted distance, and give 0.98 eV to phonons, so the emission peaks at 2.08 eV. Of that relaxation, 0.32 eV is the correction for the cell's size, mostly for the ions' polarisation beyond it. The motion and its forces are only those within the cell. By the forces that set off that motion, the phonons' mean energy is 63 meV, and so the Huang–Rhys factor is 15. That makes the band 0.59 eV wide at half its height in the cold, and 0.64 eV at 300 K. The two states' parabolas cross 1.1 eV up, which is the classical barrier to capture without light. Any error in HSE06's gap passes into these energies. Stiff modes rule the phonons' mean energy, so the Huang–Rhys factor is a lower bound. The electron is taken from its band's edge, though by this method it first traps itself in this crystal, by 0.24 eV, which would lower the zero-phonon line by as much. In our tests in GaN, this method's emission peaks were 0.15 to 0.9 eV too low.", "By this method a hole also traps itself in the perfect crystal, by perhaps 0.29 eV, so no more than the rest of its depth binds it to the defect.", "O₂ is taken as no richer than at 1000 K and 1 bar, and all else is at 0 K. With the Fermi level less than 1.50 eV below the conduction-band bottom its energy is below zero, so it would form until it had pushed the Fermi level back.", "With two or more holes, this defect may have a lower structure than the search found, since two O atoms can then bond, and not every pair was tried. So the values that this is likeliest to change aren't given, and the others are for the structures that were found."]}, "run_times": {"this_property": ["Our DFT code, r²SCAN single point, 6 runs: from 7 s (12 atoms, 4×4×4 k-mesh) to 50 s (72 atoms, 1 k-point, spin-polarised) on 4 vCPUs, summing to 3.1 min.", "Our DFT code, HSE06 single point (12 atoms, 32 k-points): 12 s on 16 vCPUs (AMD EPYC).", "Our DFT code, r²SCAN single point with band energies, 2 runs (12 atoms, 5×5×5 k-mesh): 6 s (bands at 4 k-points) and 16 s (bands at 16 k-points) on 4 vCPUs.", "Our DFT code, r²SCAN DFPT Γ-point phonons, permittivity and Born charges with their ground state (12 atoms, 4×4×4 k-mesh, further k-points of its own for the field's response): 11 s on 16 vCPUs (AMD EPYC).", "pydefect, finite-size charge corrections, 15 runs: 2 to 3 s each on 4 vCPUs, summing to 34 s.", "Its runs, timed or not, include those on the perfect crystal, and any on an element, but not those behind its hull of competing phases."]}}